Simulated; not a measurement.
{"material": "amorphous Nb₀.₆Ga₀.₄O₂.₁ on 4H-SiC", "family": "amorphous insulators on GaN and silicon carbide", "design": {"channel": "4H-SiC", "host": "Nb", "guest": "Ga", "share": 0.4, "nitrogen": 0}, "what": "one cell of amorphous Nb₀.₆Ga₀.₄O₂.₁", "formula": "Ga14Nb20O71", "method": "Quenched from the melt with the learned potential PET-MAD, which also gave the vibrations, and relaxed with its cell in r²SCAN (our DFT code). The gap with vibrations is from one snapshot, so its difference from the gap at rest is noisy. A gap is at Γ. It passes over one filled level for every 20 anions, and up to as many empty ones that are spread over fewer than ten atoms. Our DFT code is version 0.2.0, and VASP is version 6.6.1, in our patched build r10. PET-MAD gives forces in two ways, as the gradient of its energy and by a quicker direct prediction, which needn't agree with it. This cell was quenched with the gradient, and the glasses in the method's own check against measurements with the direct forces. The optical permittivity is from r²SCAN in VASP.", "check_against_measurements": {"summary": "Barriers for holes were compared with 18 photoemission values from three groups, mostly of simple oxides on GaN. A change of insulator within one group's values was 0.63 eV off, against 1.03 eV for predicting no change, but among the metal oxides alone it was hardly better than predicting no change. Barriers for electrons failed the same check (1.6 eV off, no better than no change), and oxynitrides, the interface's own dipole and the other properties are unchecked.", "properties": {"barrier for holes": {"bar": "missed, with an error in a change of 0.63 eV, where 0.5 was allowed and predicting no change gives 1.03", "least_change_taken_as_resolved": "0.65 eV"}}, "failed": {"barrier for electrons": "an error in a change of 1.63 eV, against a bar of 0.50 and 1.60 for predicting no change"}}, "known_limit": "Against 12 measured cases on GaN and SiC, ten of this method's conduction edges were within about 0.8 eV, as often high as low. MgO's was about 3 eV too low, and that of an oxide of Al and Ti 1.5 eV too high. So a change in the barrier for electrons between insulators was no better than predicting none.", "caveats": ["By our own rule, a cell is partly crystallised if its cations' strongest Bragg peak is over half a perfect crystal's. Glassy ones have 0.15 to 0.4 of it, and some lie between.", "The hybrid's gaps of these glasses can miss those of real films by about 2 eV either way. Silica's is 9.9 eV against a measured 8.9 (Afanas'ev and Stesmans, 2000), and MgO's barriers on GaN are 2.3 eV for holes and 0.1 for electrons, against a measured 1.2 and 2.8 (Supardan and colleagues, 2019)."], "quench_ps": 14.7, "partly_crystallised": false, "density_g_cm3": 4.183, "optical_permittivity_zz": 3.873, "gap_ev": {"r2scan": 3.588, "hse06": 4.672, "dielectric_dependent_pbe0": 5.518, "dielectric_dependent_pbe0_with_vibrations": 5.207}, "cations": {"Ga": {"anions_around": 4.143, "median_bond_angstrom": 1.846}, "Nb": {"anions_around": 5.25, "median_bond_angstrom": 1.934}}, "largest_force_left_ev_angstrom": 0.07, "structure_from_learned_potential": {"lattice_angstrom": [[11.663, 0.0, 0.0], [0.0, 11.663, 0.0], [0.0, 0.0, 11.663]], "sites_fractional": [["Ga", 0.5008, 0.8377, 0.3169], ["O", 0.0212, 0.8767, 0.7094], ["O", 0.2895, 0.3444, 0.7159], ["Ga", 0.1711, 0.8131, 0.7295], ["O", 0.1213, 0.8251, 0.4263], ["O", 0.1777, 0.9028, 0.0846], ["O", 0.7051, 0.177, 0.9803], ["O", 0.7778, 0.0909, 0.3166], ["O", 0.3071, 0.8995, 0.2755], ["O", 0.5399, 0.9905, 0.2938], ["O", 0.1608, 0.5334, 0.0902], ["O", 0.609, 0.2191, 0.2135], ["O", 0.9889, 0.0489, 0.4798], ["O", 0.0002, 0.2841, 0.851], ["Nb", 0.5042, 0.3142, 0.5184], ["Ga", 0.3117, 0.5564, 0.4888], ["O", 0.1558, 0.6763, 0.8033], ["O", 0.3603, 0.5571, 0.784], ["Ga", 0.9612, 0.2336, 0.1589], ["Nb", 0.5458, 0.5801, 0.107], ["O", 0.0453, 0.4449, 0.692], ["Ga", 0.0938, 0.3223, 0.3678], ["Nb", 0.0401, 0.0231, 0.8389], ["O", 0.2704, 0.8248, 0.6068], ["O", 0.2621, 0.2645, 0.936], ["O", 0.6566, 0.0829, 0.5057], ["O", 0.9218, 0.8223, 0.1346], ["Nb", 0.8221, 0.7749, 0.0058], ["O", 0.4826, 0.2016, 0.4073], ["O", 0.5058, 0.645, 0.9684], ["O", 0.5119, 0.2905, 0.8769], ["O", 0.8859, 0.0567, 0.818], ["Nb", 0.2589, 0.8901, 0.4371], ["Ga", 0.7499, 0.0484, 0.8989], ["O", 0.723, 0.5982, 0.484], ["Nb", 0.9183, 0.3267, 0.7205], ["O", 0.8222, 0.3114, 0.1453], ["O", 0.1641, 0.26, 0.4961], ["O", 0.6485, 0.7977, 0.3537], ["Nb", 0.0247, 0.9539, 0.0886], ["Ga", 0.34, 0.9555, 0.8683], ["O", 0.0517, 0.9345, 0.2576], ["Ga", 0.4902, 0.5614, 0.6894], ["Nb", 0.9231, 0.0231, 0.333], ["Nb", 0.8786, 0.7956, 0.7014], ["Nb", 0.615, 0.1108, 0.354], ["O", 0.8713, 0.6613, 0.2781], ["Nb", 0.1006, 0.1328, 0.5599], ["O", 0.5033, 0.2328, 0.6586], ["O", 0.61, 0.438, 0.064], ["Nb", 0.3221, 0.839, 0.1182], ["Nb", 0.4452, 0.7968, 0.6332], ["Ga", 0.7123, 0.4625, 0.5609], ["Nb", 0.0063, 0.5346, 0.5473], ["O", 0.7703, 0.8895, 0.6362], ["O", 0.3726, 0.0889, 0.801], ["O", 0.7119, 0.6854, 0.0687], ["O", 0.2911, 0.634, 0.3561], ["O", 0.9966, 0.4246, 0.4374], ["O", 0.7457, 0.9152, 0.981], ["O", 0.5532, 0.7063, 0.7119], ["O", 0.1233, 0.1031, 0.7168], ["O", 0.2746, 0.7124, 0.0053], ["O", 0.0769, 0.0831, 0.9795], ["O", 0.0692, 0.3169, 0.0953], ["O", 0.3954, 0.9323, 0.0161], ["O", 0.6542, 0.0805, 0.7748], ["O", 0.4224, 0.6354, 0.5637], ["Nb", 0.0082, 0.7575, 0.3069], ["O", 0.201, 0.417, 0.2994], ["O", 0.8828, 0.876, 0.3706], ["O", 0.0106, 0.2058, 0.307], ["O", 0.7622, 0.3019, 0.7589], ["O", 0.5215, 0.9308, 0.636], ["O", 0.4578, 0.7568, 0.1851], ["O", 0.6204, 0.5753, 0.2581], ["O", 0.6521, 0.35, 0.4662], ["O", 0.3905, 0.4193, 0.4875], ["O", 0.8573, 0.4531, 0.6139], ["O", 0.1827, 0.5479, 0.5801], ["O", 0.9594, 0.2216, 0.6139], ["O", 0.1475, 0.474, 0.8864], ["O", 0.9274, 0.0751, 0.1493], ["Ga", 0.1161, 0.326, 0.952], ["Nb", 0.3656, 0.2481, 0.8195], ["O", 0.3811, 0.815, 0.7989], ["O", 0.3977, 0.5302, 0.1581], ["O", 0.1295, 0.6979, 0.2226], ["O", 0.9737, 0.6573, 0.9838], ["Ga", 0.2065, 0.4816, 0.7315], ["O", 0.422, 0.8328, 0.4561], ["Nb", 0.6789, 0.2871, 0.0925], ["Ga", 0.6602, 0.002, 0.6372], ["Nb", 0.7241, 0.662, 0.3409], ["Ga", 0.3798, 0.6795, 0.8839], ["O", 0.9795, 0.8927, 0.9415], ["O", 0.2262, 0.034, 0.4941], ["O", 0.9182, 0.6682, 0.6231], ["O", 0.1888, 0.9237, 0.8419], ["Ga", 0.62, 0.2396, 0.7722], ["O", 0.0208, 0.6465, 0.4299], ["O", 0.8204, 0.7428, 0.8387], ["Nb", 0.2463, 0.5474, 0.2267], ["Nb", 0.1207, 0.622, 0.9589], ["O", 0.5837, 0.4465, 0.6532]]}, "structure_after_r2scan": {"lattice_angstrom": [[11.317, -0.034, 0.184], [-0.034, 11.916, 0.135], [0.184, 0.135, 11.691]], "sites_fractional": [["Ga", 0.4936, 0.8431, 0.3113], ["O", 0.0248, 0.8763, 0.7088], ["O", 0.2827, 0.3503, 0.7299], ["Ga", 0.1734, 0.8088, 0.7414], ["O", 0.118, 0.8178, 0.4249], ["O", 0.1949, 0.9566, 0.0877], ["O", 0.7135, 0.1691, 0.9815], ["O", 0.7725, 0.0947, 0.3193], ["O", 0.3014, 0.9062, 0.2853], ["O", 0.5357, 0.9938, 0.3068], ["O", 0.161, 0.5404, 0.1193], ["O", 0.5943, 0.2166, 0.2091], ["O", 0.9761, 0.0492, 0.4898], ["O", 0.9935, 0.2905, 0.8492], ["Nb", 0.498, 0.3152, 0.5218], ["Ga", 0.312, 0.5572, 0.487], ["O", 0.1431, 0.6763, 0.8186], ["O", 0.354, 0.5639, 0.7838], ["Ga", 0.9605, 0.236, 0.1735], ["Nb", 0.5809, 0.5673, 0.08], ["O", 0.0389, 0.4595, 0.6993], ["Ga", 0.1175, 0.3096, 0.3684], ["Nb", 0.0405, 0.0205, 0.84], ["O", 0.2665, 0.8174, 0.6094], ["O", 0.255, 0.2623, 0.9463], ["O", 0.6474, 0.0922, 0.5106], ["O", 0.9162, 0.8434, 0.1433], ["Nb", 0.8324, 0.7858, 0.0103], ["O", 0.4703, 0.206, 0.4138], ["O", 0.5126, 0.6362, 0.9563], ["O", 0.5081, 0.2847, 0.8837], ["O", 0.883, 0.0431, 0.8083], ["Nb", 0.2547, 0.8912, 0.4428], ["Ga", 0.746, 0.0445, 0.8963], ["O", 0.7211, 0.5959, 0.4647], ["Nb", 0.9189, 0.3363, 0.7168], ["O", 0.8158, 0.3043, 0.1557], ["O", 0.18, 0.2476, 0.499], ["O", 0.6437, 0.7893, 0.3282], ["Nb", 0.033, 0.9685, 0.0948], ["Ga", 0.3438, 0.9492, 0.8774], ["O", 0.0537, 0.9513, 0.2651], ["Ga", 0.488, 0.5621, 0.6846], ["Nb", 0.9208, 0.0286, 0.3416], ["Nb", 0.8799, 0.798, 0.6975], ["Nb", 0.6052, 0.1173, 0.3583], ["O", 0.8748, 0.6694, 0.2617], ["Nb", 0.0966, 0.1318, 0.5645], ["O", 0.495, 0.2373, 0.6652], ["O", 0.6423, 0.4313, 0.034], ["Nb", 0.2967, 0.828, 0.1314], ["Nb", 0.4444, 0.7935, 0.6295], ["Ga", 0.7119, 0.4631, 0.5453], ["Nb", 0.0132, 0.5414, 0.5374], ["O", 0.7686, 0.8931, 0.6362], ["O", 0.3711, 0.0877, 0.8185], ["O", 0.7157, 0.6836, 0.0684], ["O", 0.2811, 0.5904, 0.3387], ["O", 0.0483, 0.4312, 0.435], ["O", 0.7431, 0.9147, 0.9826], ["O", 0.5539, 0.703, 0.707], ["O", 0.1264, 0.1062, 0.7187], ["O", 0.2672, 0.7071, 0.0051], ["O", 0.0617, 0.0951, 0.9726], ["O", 0.0602, 0.3266, 0.0998], ["O", 0.3937, 0.8966, 0.0146], ["O", 0.65, 0.0824, 0.7745], ["O", 0.4257, 0.6358, 0.5555], ["Nb", 0.0041, 0.7743, 0.3017], ["O", 0.2411, 0.358, 0.2746], ["O", 0.8814, 0.8759, 0.3721], ["O", 0.0116, 0.2057, 0.3199], ["O", 0.7572, 0.311, 0.7545], ["O", 0.5187, 0.9272, 0.6355], ["O", 0.4327, 0.76, 0.1953], ["O", 0.6225, 0.5597, 0.2418], ["O", 0.65, 0.348, 0.4606], ["O", 0.3833, 0.4191, 0.4925], ["O", 0.863, 0.4515, 0.5902], ["O", 0.1829, 0.5627, 0.5865], ["O", 0.9624, 0.2303, 0.6145], ["O", 0.1417, 0.4746, 0.9029], ["O", 0.9298, 0.0834, 0.1585], ["Ga", 0.1057, 0.3235, 0.9544], ["Nb", 0.3593, 0.2452, 0.8261], ["O", 0.3746, 0.8112, 0.7964], ["O", 0.4263, 0.5063, 0.1362], ["O", 0.1353, 0.7589, 0.1941], ["O", 0.9695, 0.6624, 0.0057], ["Ga", 0.2012, 0.4878, 0.7419], ["O", 0.4202, 0.8299, 0.456], ["Nb", 0.6792, 0.2774, 0.0881], ["Ga", 0.658, 0.0048, 0.6378], ["Nb", 0.7203, 0.6562, 0.3195], ["Ga", 0.3805, 0.681, 0.8859], ["O", 0.987, 0.8953, 0.9525], ["O", 0.2185, 0.0284, 0.5025], ["O", 0.92, 0.6716, 0.6231], ["O", 0.1885, 0.9245, 0.843], ["Ga", 0.6169, 0.2383, 0.7727], ["O", 0.0107, 0.6473, 0.4169], ["O", 0.8338, 0.7538, 0.8455], ["Nb", 0.2795, 0.4968, 0.2151], ["Nb", 0.1182, 0.6176, 0.9748], ["O", 0.5807, 0.4488, 0.6437]]}, "run_times": ["r²SCAN and HSE06 on the channel's crystal in our DFT code (8 atoms): 8 s on 16 vCPUs (Intel Xeon).", "melt and quench of the insulator on the channel with PET-MAD, 10 runs (279 atoms): 1,047 to 1,952 s each on 16 vCPUs (AMD EPYC, Intel Xeon).", "r²SCAN relaxation of the stack in our DFT code, 10 runs (375 atoms): 314 to 676 s each on 16 vCPUs (AMD EPYC, Intel Xeon).", "melt, quench and vibrations of the glass with PET-MAD, on its energy's gradient, 6 runs (105 atoms): 4,469 to 4,673 s each on 4 vCPUs (AMD EPYC).", "r²SCAN relaxation of the glass in our DFT code, 6 runs (105 atoms): 215 to 666 s each on 16 vCPUs (AMD EPYC, Intel Xeon).", "levels of the glass in our DFT code, once with HSE06 and twice with dielectric-dependent PBE0, 6 runs (105 atoms): 291 to 529 s each on 16 vCPUs (AMD EPYC, Intel Xeon)."]}